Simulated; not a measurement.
{"formula": "FeRhIrZn", "space_group": "F-43m", "property": "magnetic ground state among collinear orders", "method": {"name": "r²SCAN", "program": "dft", "known_error": "On metals of V to Ni other than oxides and halides in our tests, it told rightly whether a magnet has a net moment or is an antiferromagnet in 82 of 96, made strong magnets' net moments 14% too large on average, and gave moments to 13 of 22 that have no magnetic order. Its competing phases and elements may have used any of our builds. Put on one zero, their energies agreed within 0.13 meV per atom in nine of ten, but about one magnetic run in fifty ended in another state."}, "notes": ["The moments are spins alone, and a site's is that within a sphere whose radius is about 0.4 of its atom's shortest bond.", "The values with spin–orbit coupling rest on a further run, with no atom moved and the spins started along c. All the others leave it out.", "The polarisation is averaged over about 0.1 eV.", "Moments that are too large can reverse the polarisation's sign, as they do in iron.", "In our tests r²SCAN made most magnetic metals' net moments too large, a few by over half. A weak moment can be several times too large, and even a large one may not be real."], "caution": "Some of these results are doubtful; see the notes after them.", "structure": {"cell": {"a": 5.978}, "sites": [["Fe", "4a", 0, 0, 0], ["Rh", "4c", 0.25, 0.25, 0.25], ["Ir", "4d", 0.75, 0.75, 0.75], ["Zn", "4b", 0.5, 0.5, 0.5]], "relaxed_in": "r²SCAN", "starting_structure": "a calculated one from the Alexandria database"}, "values": {"magnetic_order": "ferromagnetic", "kind_of_order_is_decided_in_this_method": true, "net_moment_μB_per_formula_unit": 4.29, "magnetisation_T": 0.94, "site_moments_μB": {"Fe": 3.37, "Rh": 0.57, "Ir": 0.51}, "spin_polarisation_at_fermi_level_percent": 45, "with_spin_orbit": {"sizes_of_spin_moments_μB": {"Fe": 3.36, "Rh": 0.57, "Ir": 0.49}, "net_spin_moment_μB_per_formula_unit": 4.27}, "without_it_on_the_same_k_points": {"sizes_of_spin_moments_μB": {"Fe": 3.37, "Rh": 0.57, "Ir": 0.51}, "net_spin_moment_μB_per_formula_unit": 4.29}, "list_of_orders": [{"order": "parallel spins", "energy_meV_per_magnetic_atom": 0}, {"order": "spins opposed in 1/4 of the Fe–Fe pairs at 4.23 Å and half at 5.98 Å", "energy_meV_per_magnetic_atom": 71}, {"order": "spins opposed in half of the Fe–Fe pairs at 4.23 Å and all at 5.98 Å", "energy_meV_per_magnetic_atom": 166}, {"order": "spins opposed in 2/3 of the Fe–Fe pairs at 4.23 Å and none at 5.98 Å", "energy_meV_per_magnetic_atom": 166}]}, "ground_state": {"method": "r²SCAN", "program": "dft", "energy_above_hull_meV_per_atom": 0}, "notes_on_the_results": {"notes": ["By their coarse meshes of k-points, the list's energies can be several meV off.", "This is the lowest state found from seven collinear starts. The list's distances and energies, per Fe, are from rougher runs with fewer k-points, on the structure relaxed from parallel spins. With the two compared states relaxed and with the full k-points, the best other state of short period (spins opposed in half of the pairs at 4.23 Å and all at 5.98 Å) lies 167 meV per Fe higher. An order that turns over less often, as with two layers up and two down, or unevenly, as with one spin in four, lies closer to parallel spins, at +71 meV per Fe with the full k-points, but isn't counted as the best other state. The list leaves out further states, from +188 up."]}}